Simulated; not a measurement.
{"formula": "La3PrZr4O14", "space_group": "R-3m", "property": "relaxed structure and formation energy", "method": {"name": "r²SCAN", "program": "our DFT code", "known_error": "On compounds of trivalent lanthanides with 4f in the core in our tests, it missed measured volumes by 1.5% and five formation enthalpies by 0.1 eV per atom on average. Its competing phases and elements may have used any of our builds. Put on one zero, their energies agreed within 0.13 meV per atom in nine of ten, but about one magnetic run in fifty ended in another state."}, "notes": ["A learned potential took the relaxation's first steps, and DFT finished it. No distortion of lower symmetry was looked for, except any that an order of spins or orbitals brings, so the crystal may be unstable against one.", "The hull is built from a list of measured and predicted phases of these elements, in the same method. Most of those were relaxed by a learned potential and then loosely by DFT, which in a few left the potential's cell as it was.", "A label such as Zr1 counts that element's sites, in the structure's order.", "Our list of phases has no other structure of this formula, so none was compared.", "Pr is calculated as trivalent, with its 4f electrons held in the core, so their moment and levels are left out. Its PAW file is pslibrary's, regenerated with an added f projector that was set by agreement with VASP.", "Holding 4f in the core leaves false steps in formation energy from one lanthanide to the next. In our tests against measurement, and relative to La₂O₃, the sesquioxides in plain r²SCAN are bound too weakly by 0.4 eV for each Pr, 0.25 for Nd and 0.1 for Sm, and too strongly by up to 0.1 for Tb to Er and 0.2 for Tm. Gd's and Lu's, with 4f in the valence, are 0.15 and 0.2 too weak on that scale. The steps are smaller in alloys. The energy above the hull mostly cancels these steps. A frozen 4f shell overstates the lanthanides' contraction. In our r²SCAN tests against measured cells, insulators' volumes were typically 2% too large with Pr or Nd and 1 to 2% too small with Dy to Tm, against 0.5% too large with Y, La or Lu. Pr's filled 4f level can really lie above the anions' bands, and narrow the gap greatly. Pr₂O₃'s measured optical gap is 3.9 eV (quoted by Boust et al., arXiv:2110.00400), while in our test HSE06 gave 5.3 with Pr's 4f shell frozen.", "The gap in r²SCAN is usually too narrow, unless a real 4f level lies inside it."], "structure": {"cell": {"a": 7.633, "c": 18.729}, "sites": [["La", "9d", 0.5, 0, 0.5], ["Pr", "3a", 0, 0, 0], ["Zr", "3b", 0, 0, 0.5], ["Zr", "9e", 0.5, 0, 0], ["O", "6c", 0, 0, 0.1248], ["O", "18h", 0.1378, 0.8622, 0.4438], ["O", "18h", 0.1385, 0.8615, 0.6937]], "relaxed_in": "r²SCAN", "before_relaxation": {"source": "a guess, made by putting other elements into another crystal's structure, and relaxing or resizing it with learned potentials", "space_group": "R-3m", "cell": {"a": 7.63, "c": 18.705}, "sites": [["La", "9d", 0.5, 0, 0.5], ["Pr", "3a", 0, 0, 0], ["Zr", "3b", 0, 0, 0.5], ["Zr", "9e", 0.5, 0, 0], ["O", "6c", 0, 0, 0.1248], ["O", "18h", 0.138, 0.862, 0.4439], ["O", "18h", 0.1388, 0.8612, 0.6939]]}}, "values": {"formation_energy_eV_per_atom": -3.782, "energy_above_hull_meV_per_atom": 0, "band_gap_eV": 4.48, "gap_is_direct": true, "least_direct_gap_eV": 4.48, "density_g_per_cm3": 6.04, "volume_Å3_per_atom": 14.32, "magnetic_order_without_4f_moments": "none", "dimensions_of_bonding": 3, "is_polar": false, "nearest_neighbours_Å": {"Zr–O": 2.1, "La–O": 2.34, "Pr–O": 2.34}, "neighbours": {"La": "8 O (2 at 2.34 and 6 at 2.64 Å, the nearest two 180° apart)", "Pr": "8 O (2 at 2.34 and 6 at 2.63 Å, the nearest two 180° apart)", "Zr1 and Zr2": "6 O at 2.10 Å [ZrO₆ octahedron, angles 82 to 98°]", "O1": "1 Pr at 2.34 Å and 3 La at 2.34 Å", "O2": "2 Zr at 2.10 Å (130° apart) and 2 La at 2.64 Å", "O3": "2 Zr at 2.10 Å (130° apart), 1 Pr at 2.63 Å and 1 La at 2.64 Å"}, "shortest_distances_of_other_pairs_Å": {"La–La": 3.82, "La–Zr": 3.82, "Pr–Zr": 3.82, "Zr–Zr": 3.82, "La–Pr": 3.82}, "lowest_mixture_of_other_formulas": [{"formula": "La2Zr2O7", "space_group": "Fd-3m", "share_of_atoms": 0.75, "formation_energy_eV_per_atom": -3.801, "structure_is_from": "the Materials Project"}, {"formula": "Pr2Zr2O7", "space_group": "Fd-3m", "share_of_atoms": 0.25, "formation_energy_eV_per_atom": -3.728, "structure_is_from": "the Materials Project"}], "energy_above_that_mixture_meV_per_atom": 0}, "notes_on_the_results": {"notes": ["Through its 8 O, La shares edges with 4 La, 2 Pr and 6 Zr. Through its 8 O, Pr shares edges with 6 La and 6 Zr. Through its 6 O, Zr1 shares edges with 6 La, and corners with 6 Zr (Zr–O–Zr 130°). Through its 6 O, Zr2 shares edges with 4 La and 2 Pr, and corners with 6 Zr (Zr–O–Zr 130°).", "The formation energy is relative to double hcp La, double hcp Pr, ω-Zr (lower in r²SCAN than its usual form) and O₂ molecules.", "The relaxed crystal is itself among the listed phases, one built by analogy with a form of La₃NdZr₄O₁₄.", "No moments survive from a start with parallel spins.", "The band gap is direct, at Γ. The valence bands are as high at the zone-boundary point k = (0, 0.5, 1), to within 0.01 eV. Here k is in the reciprocal axes of the conventional cell."]}, "run_times": {"relaxation_and_ground_state": ["The learned potential PET-OMat, first guess at the structure, which DFT may not use (22 atoms): 6 s on 4 vCPUs (Intel Xeon).", "Our DFT code, r²SCAN single point, 2 runs (22 atoms): 16 s (3×3×3 k-mesh, spin-polarised) and 31 s (5×5×5 k-mesh) on 4 vCPUs (Intel Xeon).", "Our DFT code, r²SCAN relaxation (22 atoms, 3×3×3 k-mesh, 5 steps): 18 s on 4 vCPUs (Intel Xeon).", "Our DFT code, r²SCAN single point with band energies (22 atoms, 3×3×3 k-mesh, bands at 32 k-points): 4 s on 16 vCPUs (AMD EPYC).", "Our DFT code, r²SCAN single point with band energies (22 atoms, 3×3×3 k-mesh, bands at 8 k-points): 14 s on 4 vCPUs (Intel Xeon).", "Together these used 6.7 vCPU-minutes."]}}